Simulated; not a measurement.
{"material": "amorphous Ti₅₇Nb₄₃ oxide", "nominal_atomic_percent": {"Nb": 13.37, "O": 68.9, "Ti": 17.73}, "how_its_cells_were_made": "The learned potential PET-MAD-S 1.6 cooled 6 melts of about 102 atoms (starting temperature 3200 to 3800 K) at 71 to 84 K/ps, with its pressure corrected to DFT's, to 45% of their starting temperature, and then to 300 K in a few ps. VASP, in r²SCAN+rVV10 without spin, then relaxed each glass's atoms and volume at 0 K. Springs kept the hot anions from pairing. So fast a quench leaves more disorder than a real glass has, and the composition may really crystallise or unmix.", "cell": "Number 3 of 6. One cell's values scatter about the glass's.", "atoms_in_the_cell": {"Nb": 14, "O": 71, "Ti": 18}, "structure": {"method": "A learned potential's quench, last relaxed in r²SCAN+rVV10 by our DFT code.", "cubic_cell_side_angstrom": 11.09, "positions_angstrom": {"Nb": [[6.06, 7.08, 1.58], [9.66, 7.34, 5.62], [0.37, 0.49, 2.66], [8.33, 2.16, 1.34], [1.21, 2.62, 6.83], [0.67, 3.7, 2.29], [3.98, 4.52, 2.7], [0.74, 9.17, 7.68], [8.54, 2.35, 6.81], [5.34, 2.56, 10.57], [2.86, 7.04, 0.09], [8.58, 5.81, 8.19], [5.06, 6.25, 9.02], [1.65, 1.82, 10.36]], "O": [[0.96, 7.18, 0.03], [3.95, 3.12, 7.12], [8.87, 8.98, 5.03], [10.3, 7.99, 2.9], [2.3, 0.74, 0.92], [7.85, 7.08, 6.33], [10.99, 9.49, 9.58], [5.13, 5.24, 7.33], [6.96, 6.81, 8.88], [1.48, 2.76, 8.65], [4.65, 10.93, 6.59], [7.02, 9.66, 6.97], [6.65, 10.35, 4.55], [8.65, 10.04, 2.49], [2.97, 6.56, 6.23], [4.09, 1.07, 4.37], [1.82, 4.14, 6.0], [9.6, 6.07, 4.29], [0.78, 7.47, 8.55], [9.99, 5.87, 7.01], [2.68, 0.28, 9.62], [4.33, 4.6, 4.56], [8.37, 4.09, 2.29], [10.41, 1.86, 1.82], [0.15, 8.31, 6.1], [3.18, 6.11, 9.6], [1.62, 2.01, 3.02], [8.27, 3.64, 5.34], [6.05, 9.32, 9.57], [3.42, 9.21, 4.82], [2.04, 4.63, 3.09], [1.23, 3.2, 0.52], [1.86, 1.03, 6.14], [10.75, 10.8, 7.55], [3.54, 2.63, 10.59], [7.91, 6.49, 1.17], [5.65, 5.33, 2.23], [6.51, 2.68, 0.96], [0.3, 10.12, 1.47], [4.57, 7.78, 8.1], [2.09, 8.08, 2.19], [3.3, 8.9, 10.96], [9.78, 8.18, 0.47], [3.26, 5.68, 1.26], [7.79, 4.1, 7.89], [10.42, 0.19, 4.12], [10.69, 5.16, 1.54], [4.1, 10.55, 2.02], [6.93, 8.9, 0.94], [4.09, 2.77, 2.19], [8.98, 3.42, 11.07], [8.37, 0.71, 5.86], [8.1, 1.46, 3.16], [5.3, 0.38, 10.99], [10.67, 3.51, 3.86], [7.24, 7.72, 3.31], [10.46, 2.65, 6.62], [8.84, 1.49, 8.46], [5.85, 1.87, 8.94], [2.48, 9.47, 7.15], [6.49, 2.08, 6.57], [5.19, 6.9, 10.98], [5.38, 7.83, 5.55], [5.52, 4.29, 9.64], [8.08, 0.62, 0.36], [4.7, 7.95, 2.55], [8.32, 10.09, 9.54], [9.48, 5.82, 9.89], [2.09, 10.77, 3.51], [9.18, 7.92, 8.44], [11.04, 1.04, 10.19]], "Ti": [[6.87, 10.31, 10.88], [3.2, 11.03, 5.48], [3.3, 1.08, 2.72], [6.98, 8.41, 5.06], [6.39, 0.13, 6.17], [3.79, 8.1, 6.44], [10.53, 7.69, 9.81], [8.66, 8.32, 2.05], [7.4, 8.77, 8.51], [3.34, 9.15, 2.97], [9.11, 5.07, 0.7], [5.62, 3.3, 7.74], [8.53, 11.03, 4.02], [0.32, 8.32, 1.56], [3.56, 10.71, 11.05], [9.9, 0.07, 9.12], [9.1, 4.33, 3.96], [3.57, 4.79, 6.17]]}}, "density": {"method": "The volume that VASP's r²SCAN+rVV10 gave after the learned potential's quench.", "known_error": "It was 4% from the measured density (root mean square) in 45 oxide glasses and dense films.", "g_per_cm3": 4.02}, "thermal_conductivity": {"method": "Calculated by the harmonic theory of Allen and Feldman, in r²SCAN+rVV10 without spin, by our plane-wave PAW DFT code. That relaxed the cell's atoms again at its volume, to 0.003 eV/Å, and found its force constants by perturbation theory, at 500 eV and Γ. They were interpolated to 4×4×4 wavevectors, with the long-ranged forces of the Born charges. A mode's diffusivity sums its couplings to the others by the heat flux, and we gave that sum's delta function a Gaussian's standard deviation of 1.1 meV, which is four spacings of the lower half of the modes. The modes have Bose–Einstein statistics, and the structure is frozen at every temperature. Anharmonicity, the long free paths of sound waves, any electrons' heat and a film's interfaces are left out.", "known_error": "It usually reads low, and it failed its check on films. For about 55 bulk oxide glasses at room temperature, it gave a median 0.8 of the measured value, and 0.65 to 1.1 for eight in ten. About a quarter of those were measured as diffusivities, which we multiplied by our own heat capacities. For 19 oxide and nitride films the median was 0.8 too, but that range was 0.5 to 1.6, and it predicted the changes between one laboratory's films no better than assuming none. In–Zn and In–Ga–Zn oxides read 0.45 to 0.75, and no oxide of Hf or Zr could be checked. Other temperatures are nearly unchecked, and the cold values can be much lower still, as Si₃N₄'s was at 100 K.", "cautions": ["Some of these results are doubtful; see the notes after them."], "at_300_k_w_per_m_k": 0.849, "along_x_y_and_z_at_300_k_w_per_m_k": [0.882, 0.856, 0.808], "by_temperature_w_per_m_k": {"100 K": 0.424, "150 K": 0.586, "200 K": 0.702, "250 K": 0.787, "300 K": 0.849, "400 K": 0.928, "500 K": 0.974, "600 K": 1.0}, "notes_on_the_results": {"cautions": ["In this cell, some interpolated modes away from Γ are imaginary, and are left out."]}}, "dielectric_response": {"method": "Perturbation theory in r²SCAN+rVV10 by our DFT code, on a shifted 2×2×2 mesh, with the ions' part from the harmonic modes at Γ. One soft mode can dominate that part in a cell.", "known_error": "These weren't themselves checked against measurements. In 356 oxide cells both constants were a median 2% above those of a method in VASP, whose static constant erred by about 25% against measured oxides. That one was 1.6 to 1.8 times too high for five of nine films with much La or Zr, and only 0.4 to 0.6 of the four highest measured constants, those of Nb₂O₅, SrTa₂O₆, LaLuO₃ and a bismuth borate.", "electronic_dielectric_constant": 4.85, "static_dielectric_constant": 25.9, "mean_born_charges_e": {"Nb": 6.49, "O": -2.58, "Ti": 5.12}}, "run_times": ["r²SCAN+rVV10 relaxation, perturbation theory with a field and Allen–Feldman sums in our DFT code (103 atoms): 581 s on 16 vCPUs (AMD EPYC)."]}